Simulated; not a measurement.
{"formula": "Cu2HgSnSe4", "space_group": "I-42m", "property": "lattice thermal conductivity", "of": {"temperature_K": 600}, "method": {"name": "the phonons' Boltzmann equation with three-phonon, four-phonon and isotope scattering but none by electrons, and wave-like tunnelling between branches, on forces from r²SCAN", "program": "The DFT code, phono3py 4.13 and FourPhonon 1.3, with our own scripts for the force constants", "known_error": "In our tests near 300 K, some in PBEsol, crystals that were too anharmonic for this method or had imaginary modes came out at 0.3 to 4 times the measured value."}, "notes": ["In r²SCAN the crystal has no gap, or one of under 0.1 eV. Heat that electrons carry, which is most of a good metal's, is left out, and so is their scattering of phonons. In our test, InAs, InSb and black phosphorus, whose calculated gaps are under 0.1 eV, came within 13% of their measured conductivities. Cu, TiC and θ-TaN came within 15% of the lattice's part in published calculations that have that scattering, but W was 4 times as high. Al was about 2 to 3.5 times as high as published even without it. TiN, HfN, TaC and NbC, which were checked for their high values, were 4 to 9 times as high as published lattice parts.", "The supercells' electrons are smeared by 0.2 eV, which weakens any anomaly that comes from the Fermi surface.", "Wavevectors q are in the reciprocal axes of the conventional cell.", "The values leave out spin–orbit coupling.", "The remaining notes are on the crystal's structure and ground state.", "r²SCAN puts Cu's and Ag's filled d levels too high, so such a compound's gap is typically 0.6 to 1.1 eV too narrow, and can close."], "caution": "Some of these results are doubtful; see the notes after them.", "structure": {"cell": {"a": 5.864, "c": 11.482}, "sites": [["Cu", "4d", 0, 0.5, 0.25], ["Hg", "2a", 0, 0, 0], ["Sn", "2b", 0, 0, 0.5], ["Se", "8i", 0.2425, 0.2425, 0.3582]], "relaxed_in": "r²SCAN", "starting_structure": "a measured one from the Crystallography Open Database"}, "values": {"conductivity_W_per_m_K": null}, "ground_state": {"method": "r²SCAN", "program": "dft", "energy_above_hull_meV_per_atom": 0, "magnetic_order": "none"}, "notes_on_the_results": {"notes": ["The conductivity isn't settled, since in displacements as large as thermal motion's at 600 K the cubic forces are 34.1% of the harmonic ones, and we trust force constants of the lattice at rest only up to 30%. The fitted force constants give no imaginary phonon.", "Its phonons' widths are on average 13.3% of their frequencies, where we trust this perturbation theory only up to 8%. Without four-phonon scattering, whose calculated rates are unsure once they are so high, the mean width would be 8.7%. The solution itself came to 0.76 W/(m K), as a mean over directions. That and the figures below may be far off, and count as no values. In our tests, crystals that were too anharmonic mostly came out at 0.4 to 0.9 times their measured conductivities, but CuI at 4 times. The force constants were fitted to the forces in 140 randomly displaced supercells, without the long-range forces of Born charges, which need a gap.", "By direction, the solution came to 0.83 W/(m K) in the plane of a and b, and 0.63 along c.", "The heat capacity is 1.66 MJ/(m³ K). In displacements as large as classical thermal motion's, the cubic forces are 34% of the harmonic ones. The strongest bonds set that figure, which says little of a loosely held atom. Over all the modes, most of which carry little heat, the phonons' widths are on average 13.3% of their frequencies, and would be 8.7% without four-phonon scattering. Four-phonon collisions make 46% of the scattering of those that carry the heat.", "Half of the heat is carried by phonons below 21 cm⁻¹, and nine tenths below 85, in a spectrum that reaches 234 and whose widest gap runs from 189 to 211. Half is carried by free paths of over 19 nm, in modes that hold 0.40% of the heat capacity. Half is carried by phonons that are faster than 1.9 km/s, and half by those that live longer than 12 ps. These medians follow whichever modes still carry the heat, so more scattering can raise them.", "By frequency, 48% of the heat is carried below 20 cm⁻¹, and from there, in steps of 10 cm⁻¹, the shares are 14, 4, 5, 4, 5, 5, 5 and 4%, with 4% above 100. By branch, counted from the lowest at each wavevector, the first 6 carry 30, 25, 11, 4, 3 and 3%, and the other 18 together 24%.", "These are the 8 modes with the largest shares of the heat on this mesh of 1,210 wavevectors, each with its number of equivalent wavevectors, its frequency, speed and lifetime, and their joint share: branch 2 at q = (1/11, 0, 0), ×4, 11 cm⁻¹, 2.1 km/s, 83 ps, 7.0%; branch 1 at q = (1/11, 0, 0), ×4, 11 cm⁻¹, 2.0 km/s, 76 ps, 5.9%; branch 1 at q = (1/11, 0, 1/5), ×8, 11 cm⁻¹, 1.3 km/s, 69 ps, 4.5%; branch 3 at q = (0, 0, 1/5), ×2, 20 cm⁻¹, 3.3 km/s, 29 ps, 3.6%; branch 3 at q = (1/11, 0, 0), ×4, 18 cm⁻¹, 3.3 km/s, 16 ps, 3.5%; branch 2 at q = (1/11, 0, 1/5), ×8, 16 cm⁻¹, 1.9 km/s, 23 ps, 3.0%; branch 2 at q = (1/11, 1/11, 0), ×4, 15 cm⁻¹, 2.0 km/s, 44 ps, 3.0%; branch 1 at q = (1/11, 1/11, 1/5), ×8, 15 cm⁻¹, 1.4 km/s, 42 ps, 2.8%. The modes nearest Γ also stand for the longer waves that the mesh misses, so their shares, and those of the lowest frequencies, depend on the mesh. The four-phonon rates are sampled at random, so the lifetime and share of a mode that is scattered mostly that way can be far off.", "It would be 84% higher without four-phonon scattering, the same with one isotope of each element, and the same by relaxation times, which treat every collision as resisting the flow. Tunnelling between modes gives 19% of it, or 0.14 W/(m K), which is left out of the shares of the heat above. Tunnelling isn't calculated again for any figure in grains, with one isotope or without four-phonon scattering. Our own correction for the longest sound waves, which phono3py's mesh samples poorly, gives 13% of the conductivity. In grains of 100 nm, whose walls scatter every phonon, it is 0.59 W/(m K), or 78% as much.", "At 600 K its phonons are strongly damped. Heat then also shifts their frequencies, which is left out, and can change the value by a third or more.", "A separate calculation of its harmonic spectrum, by frozen waves, found no imaginary mode at its own wavevectors."]}, "run_times": {"this_property": ["Drawing of randomly displaced supercells: 1 s on 4 vCPUs (Intel Xeon).", "r²SCAN single point, 144 runs: from 12 s (24 atoms, 32 k-points) to 69 s (40 atoms, 60 k-points) on 16 vCPUs, summing to 71 min.", "phono3py and FourPhonon, phonon Boltzmann transport with three-phonon scattering and randomly sampled four-phonon processes, after a fit of force constants to given forces (8 atoms, 1,210 three-phonon q-points): 3.0 min on 16 vCPUs (AMD EPYC).", "Together these used 20 vCPU-hours."]}}